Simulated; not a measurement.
{"series": "Ions by the loss of Br from MFBr, in the gas", "what_changes": "the central atom, M", "about": "These values are gathered from the members' own records, and the series may have further members that aren't given here. A pair of members is compared in the methods that have both. The methods disagree on it if two put it in opposite orders, each by more than any stated margin, and it's otherwise too close to tell if one is within that margin. Signs are counted likewise. A percentage is null where the mean size is within the margin. Agreement between methods doesn't show that they're right.", "quantities": [{"quantity": "the threshold at 0 K of dissociative attachment, with the electron on what is lost, in eV", "methods_and_checks": ["A threshold is the least energy that an electron has to bring for the parts at rest, with no barrier or resonance calculated, and a negative one means that the step gives out energy. Single points in PySCF, in a triple-zeta basis with diffuse functions (quadruple zeta for CCSD(T)), on ωB97X-D3(BJ) structures, with a shared spin–orbit shift and, unless the value is vertical, zero-point energy. A member may never have been made. Each ion has the lowest form that any start reached. Other isomers weren't searched for, and may lie lower. Thresholds of attachment aren't checked against measurements."], "members": [{"member": "e⁻ + ZnFBr → ZnF + Br⁻", "ωB97M-V": 0.56, "PBE0-D3(BJ)": 0.54, "r²SCAN-D4": 0.52, "B2GP-PLYP-D3(BJ)": 0.55, "CCSD(T)": 0.66}, {"member": "e⁻ + BFBr → BF + Br⁻", "ωB97M-V": -1.33, "PBE0-D3(BJ)": -0.86, "r²SCAN-D4": -0.76, "B2GP-PLYP-D3(BJ)": -1.11, "CCSD(T)": -1.34}, {"member": "e⁻ + AlFBr → AlF + Br⁻", "ωB97M-V": -1.25, "PBE0-D3(BJ)": -0.9, "r²SCAN-D4": -0.74, "B2GP-PLYP-D3(BJ)": -0.99, "CCSD(T)": -1.1}, {"member": "e⁻ + GaFBr → GaF + Br⁻", "ωB97M-V": -2.03, "PBE0-D3(BJ)": -1.81, "r²SCAN-D4": -1.74, "B2GP-PLYP-D3(BJ)": -1.88, "CCSD(T)": -2.0}, {"member": "e⁻ + InFBr → InF + Br⁻", "ωB97M-V": -2.03, "PBE0-D3(BJ)": -1.89, "r²SCAN-D4": -1.83, "B2GP-PLYP-D3(BJ)": -2.02, "CCSD(T)": -2.1}, {"member": "e⁻ + CFBr → CF + Br⁻", "ωB97M-V": -0.58, "PBE0-D3(BJ)": -0.5, "r²SCAN-D4": -0.48, "B2GP-PLYP-D3(BJ)": -0.66, "CCSD(T)": -0.61}, {"member": "e⁻ + SiFBr → SiF + Br⁻", "ωB97M-V": 0.7, "PBE0-D3(BJ)": 0.65, "r²SCAN-D4": 0.65, "B2GP-PLYP-D3(BJ)": 0.63, "CCSD(T)": 0.61}, {"member": "e⁻ + GeFBr → GeF + Br⁻", "ωB97M-V": 0.29, "PBE0-D3(BJ)": 0.37, "r²SCAN-D4": 0.38, "B2GP-PLYP-D3(BJ)": 0.37, "CCSD(T)": 0.3}, {"member": "e⁻ + SnFBr → SnF + Br⁻", "ωB97M-V": 0.15, "PBE0-D3(BJ)": 0.23, "r²SCAN-D4": 0.24, "B2GP-PLYP-D3(BJ)": 0.26, "CCSD(T)": 0.18}, {"member": "e⁻ + NFBr → NF + Br⁻", "ωB97M-V": -1.82, "PBE0-D3(BJ)": -1.73, "r²SCAN-D4": -1.71, "B2GP-PLYP-D3(BJ)": -1.9, "CCSD(T)": -1.85}, {"member": "e⁻ + PFBr → PF + Br⁻", "ωB97M-V": -0.37, "PBE0-D3(BJ)": -0.32, "r²SCAN-D4": -0.35, "B2GP-PLYP-D3(BJ)": -0.45, "CCSD(T)": -0.51}, {"member": "e⁻ + AsFBr → AsF + Br⁻", "ωB97M-V": -0.56, "PBE0-D3(BJ)": -0.45, "r²SCAN-D4": -0.45, "B2GP-PLYP-D3(BJ)": -0.54, "CCSD(T)": -0.63}, {"member": "e⁻ + SbFBr → SbF + Br⁻", "ωB97M-V": -0.51, "PBE0-D3(BJ)": -0.41, "r²SCAN-D4": -0.43, "B2GP-PLYP-D3(BJ)": -0.47, "CCSD(T)": -0.56}, {"member": "e⁻ + SFBr → SF + Br⁻", "ωB97M-V": -0.97, "PBE0-D3(BJ)": -0.91, "r²SCAN-D4": -0.94, "B2GP-PLYP-D3(BJ)": -1.04, "CCSD(T)": -1.03}], "agreement": {"margin": 0.05, "all methods": {"on_each_member's_sign": {"agree": 14, "disagree": 0}, "on_each_pair's_order": {"agree": 81, "disagree": 2, "too_close_to_tell": 8}}, "PBE0-D3(BJ) against ωB97M-V": {"on_each_member's_sign": {"agree": 14, "disagree": 0}, "on_each_pair's_order": {"agree": 85, "disagree": 0, "too_close_to_tell": 6}, "mean_difference": 0.126, "mean_absolute_difference_as_percent_of_the_mean_size": 14.4, "mean_absolute_difference_in_changes_between_members_as_percent_of_their_mean_size": 13.3}, "r²SCAN-D4 against ωB97M-V": {"on_each_member's_sign": {"agree": 14, "disagree": 0}, "on_each_pair's_order": {"agree": 83, "disagree": 2, "too_close_to_tell": 6}, "mean_difference": 0.151, "mean_absolute_difference_as_percent_of_the_mean_size": 17.4, "mean_absolute_difference_in_changes_between_members_as_percent_of_their_mean_size": 18.1}, "B2GP-PLYP-D3(BJ) against ωB97M-V": {"on_each_member's_sign": {"agree": 14, "disagree": 0}, "on_each_pair's_order": {"agree": 85, "disagree": 0, "too_close_to_tell": 6}, "mean_difference": 0.0357, "mean_absolute_difference_as_percent_of_the_mean_size": 9.7, "mean_absolute_difference_in_changes_between_members_as_percent_of_their_mean_size": 12.1}, "CCSD(T) against ωB97M-V": {"on_each_member's_sign": {"agree": 14, "disagree": 0}, "on_each_pair's_order": {"agree": 85, "disagree": 0, "too_close_to_tell": 6}, "mean_difference": -0.0164, "mean_absolute_difference_as_percent_of_the_mean_size": 6.6, "mean_absolute_difference_in_changes_between_members_as_percent_of_their_mean_size": 8.0}}}, {"quantity": "the threshold at 0 K of dissociative ionisation, in eV", "methods_and_checks": ["A threshold is the least energy that an electron has to bring for the parts at rest, with no barrier or resonance calculated, and a negative one means that the step gives out energy. Single points in PySCF, in a triple-zeta basis with diffuse functions (quadruple zeta for CCSD(T)), on ωB97X-D3(BJ) structures, with a shared spin–orbit shift and, unless the value is vertical, zero-point energy. A member may never have been made. Each ion has the lowest form that any start reached. Other isomers weren't searched for, and may lie lower. The check that follows covers only the members that are marked as within it. On 16 measured thresholds of dissociative ionisation (of halomethanes, three hydrides and three carbonyls), ωB97M-V is off by a mean of 0.25 eV (2.1%), which passes the limit of 3% that was set beforehand, as do its trends."], "members": [{"member": "e⁻ + ZnFBr → ZnF⁺ + Br + 2 e⁻", "ωB97M-V": 13.17, "PBE0-D3(BJ)": 13.31, "r²SCAN-D4": 13.51, "B2GP-PLYP-D3(BJ)": 13.22, "CCSD(T)": 13.25}, {"member": "e⁻ + BFBr → BF⁺ + Br + 2 e⁻", "ωB97M-V": 12.99, "PBE0-D3(BJ)": 13.25, "r²SCAN-D4": 13.25, "B2GP-PLYP-D3(BJ)": 13.0, "CCSD(T)": 13.03}, {"member": "e⁻ + AlFBr → AlF⁺ + Br + 2 e⁻", "ωB97M-V": 11.74, "PBE0-D3(BJ)": 11.95, "r²SCAN-D4": 12.0, "B2GP-PLYP-D3(BJ)": 11.81, "CCSD(T)": 11.82}, {"member": "e⁻ + GaFBr → GaF⁺ + Br + 2 e⁻", "ωB97M-V": 11.82, "PBE0-D3(BJ)": 11.94, "r²SCAN-D4": 12.07, "B2GP-PLYP-D3(BJ)": 11.87, "CCSD(T)": 11.88}, {"member": "e⁻ + InFBr → InF⁺ + Br + 2 e⁻", "ωB97M-V": 11.2, "PBE0-D3(BJ)": 11.28, "r²SCAN-D4": 11.38, "B2GP-PLYP-D3(BJ)": 11.27, "CCSD(T)": 11.24}, {"member": "e⁻ + CFBr → CF⁺ + Br + 2 e⁻", "note": "It's within the check.", "ωB97M-V": 11.75, "PBE0-D3(BJ)": 12.15, "r²SCAN-D4": 12.29, "B2GP-PLYP-D3(BJ)": 11.81, "CCSD(T)": 11.72}, {"member": "e⁻ + SiFBr → SiF⁺ + Br + 2 e⁻", "ωB97M-V": 11.09, "PBE0-D3(BJ)": 11.44, "r²SCAN-D4": 11.54, "B2GP-PLYP-D3(BJ)": 11.2, "CCSD(T)": 11.23}, {"member": "e⁻ + GeFBr → GeF⁺ + Br + 2 e⁻", "ωB97M-V": 10.95, "PBE0-D3(BJ)": 11.2, "r²SCAN-D4": 11.34, "B2GP-PLYP-D3(BJ)": 11.07, "CCSD(T)": 11.05}, {"member": "e⁻ + SnFBr → SnF⁺ + Br + 2 e⁻", "ωB97M-V": 10.61, "PBE0-D3(BJ)": 10.78, "r²SCAN-D4": 10.9, "B2GP-PLYP-D3(BJ)": 10.7, "CCSD(T)": 10.68}, {"member": "e⁻ + NFBr → NF⁺ + Br + 2 e⁻", "ωB97M-V": 13.61, "PBE0-D3(BJ)": 13.92, "r²SCAN-D4": 14.08, "B2GP-PLYP-D3(BJ)": 13.64, "CCSD(T)": 13.61}, {"member": "e⁻ + AsFBr → AsF⁺ + Br + 2 e⁻", "ωB97M-V": 11.9, "PBE0-D3(BJ)": 12.21, "r²SCAN-D4": 12.34, "B2GP-PLYP-D3(BJ)": 11.98, "CCSD(T)": 11.96}, {"member": "e⁻ + SbFBr → SbF⁺ + Br + 2 e⁻", "ωB97M-V": 11.29, "PBE0-D3(BJ)": 11.52, "r²SCAN-D4": 11.63, "B2GP-PLYP-D3(BJ)": 11.34, "CCSD(T)": 11.3}, {"member": "e⁻ + SFBr → SF⁺ + Br + 2 e⁻", "ωB97M-V": 12.4, "PBE0-D3(BJ)": 12.45, "r²SCAN-D4": 12.41, "B2GP-PLYP-D3(BJ)": 12.25, "CCSD(T)": 12.35}], "agreement": {"margin": 0.05, "all methods": {"on_each_member's_sign": {"agree": 13, "disagree": 0}, "on_each_pair's_order": {"agree": 72, "disagree": 3, "too_close_to_tell": 3}}, "PBE0-D3(BJ) against ωB97M-V": {"on_each_member's_sign": {"agree": 13, "disagree": 0}, "on_each_pair's_order": {"agree": 74, "disagree": 2, "too_close_to_tell": 2}, "mean_difference": 0.222, "mean_absolute_difference_as_percent_of_the_mean_size": 1.9, "mean_absolute_difference_in_changes_between_members_as_percent_of_their_mean_size": 11.9}, "r²SCAN-D4 against ωB97M-V": {"on_each_member's_sign": {"agree": 13, "disagree": 0}, "on_each_pair's_order": {"agree": 73, "disagree": 2, "too_close_to_tell": 3}, "mean_difference": 0.325, "mean_absolute_difference_as_percent_of_the_mean_size": 2.7, "mean_absolute_difference_in_changes_between_members_as_percent_of_their_mean_size": 15.1}, "B2GP-PLYP-D3(BJ) against ωB97M-V": {"on_each_member's_sign": {"agree": 13, "disagree": 0}, "on_each_pair's_order": {"agree": 77, "disagree": 0, "too_close_to_tell": 1}, "mean_difference": 0.0492, "mean_absolute_difference_as_percent_of_the_mean_size": 0.6, "mean_absolute_difference_in_changes_between_members_as_percent_of_their_mean_size": 6.0}, "CCSD(T) against ωB97M-V": {"on_each_member's_sign": {"agree": 13, "disagree": 0}, "on_each_pair's_order": {"agree": 76, "disagree": 0, "too_close_to_tell": 2}, "mean_difference": 0.0462, "mean_absolute_difference_as_percent_of_the_mean_size": 0.5, "mean_absolute_difference_in_changes_between_members_as_percent_of_their_mean_size": 5.8}}}, {"quantity": "the threshold at 0 K of dissociative attachment, with the electron on what remains, in eV", "methods_and_checks": ["A threshold is the least energy that an electron has to bring for the parts at rest, with no barrier or resonance calculated, and a negative one means that the step gives out energy. Single points in PySCF, in a triple-zeta basis with diffuse functions (quadruple zeta for CCSD(T)), on ωB97X-D3(BJ) structures, with a shared spin–orbit shift and, unless the value is vertical, zero-point energy. A member may never have been made. Each ion has the lowest form that any start reached. Other isomers weren't searched for, and may lie lower. Thresholds of attachment aren't checked against measurements."], "members": [{"member": "e⁻ + ZnFBr → ZnF⁻ + Br", "ωB97M-V": 1.82, "PBE0-D3(BJ)": 1.93, "r²SCAN-D4": 1.97, "B2GP-PLYP-D3(BJ)": 1.88, "CCSD(T)": 1.97}, {"member": "e⁻ + InFBr → InF⁻ + Br", "ωB97M-V": 1.01, "PBE0-D3(BJ)": 1.08, "r²SCAN-D4": 1.16, "B2GP-PLYP-D3(BJ)": 1.04, "CCSD(T)": 0.97}, {"member": "e⁻ + CFBr → CF⁻ + Br", "ωB97M-V": 2.2, "PBE0-D3(BJ)": 2.18, "r²SCAN-D4": 2.14, "B2GP-PLYP-D3(BJ)": 2.13, "CCSD(T)": 2.23}, {"member": "e⁻ + SiFBr → SiF⁻ + Br", "ωB97M-V": 3.19, "PBE0-D3(BJ)": 2.96, "r²SCAN-D4": 2.95, "B2GP-PLYP-D3(BJ)": 3.1, "CCSD(T)": 3.04}, {"member": "e⁻ + GeFBr → GeF⁻ + Br", "ωB97M-V": 2.62, "PBE0-D3(BJ)": 2.59, "r²SCAN-D4": 2.59, "B2GP-PLYP-D3(BJ)": 2.68, "CCSD(T)": 2.59}, {"member": "e⁻ + SnFBr → SnF⁻ + Br", "ωB97M-V": 2.33, "PBE0-D3(BJ)": 2.34, "r²SCAN-D4": 2.34, "B2GP-PLYP-D3(BJ)": 2.44, "CCSD(T)": 2.33}, {"member": "e⁻ + NFBr → NF⁻ + Br", "ωB97M-V": 1.16, "PBE0-D3(BJ)": 1.45, "r²SCAN-D4": 1.53, "B2GP-PLYP-D3(BJ)": 1.18, "CCSD(T)": 1.21}, {"member": "e⁻ + AsFBr → AsF⁻ + Br", "ωB97M-V": 1.64, "PBE0-D3(BJ)": 1.84, "r²SCAN-D4": 1.9, "B2GP-PLYP-D3(BJ)": 1.75, "CCSD(T)": 1.65}, {"member": "e⁻ + SbFBr → SbF⁻ + Br", "ωB97M-V": 1.41, "PBE0-D3(BJ)": 1.58, "r²SCAN-D4": 1.66, "B2GP-PLYP-D3(BJ)": 1.55, "CCSD(T)": 1.44}, {"member": "e⁻ + SFBr → SF⁻ + Br", "ωB97M-V": 0.02, "PBE0-D3(BJ)": 0.22, "r²SCAN-D4": 0.26, "B2GP-PLYP-D3(BJ)": 0.03, "CCSD(T)": 0.0}], "agreement": {"margin": 0.05, "all methods": {"on_each_member's_sign": {"agree": 9, "disagree": 0, "too_close_to_tell": 1}, "on_each_pair's_order": {"agree": 45, "disagree": 0}}, "PBE0-D3(BJ) against ωB97M-V": {"on_each_member's_sign": {"agree": 9, "disagree": 0, "too_close_to_tell": 1}, "on_each_pair's_order": {"agree": 45, "disagree": 0}, "mean_difference": 0.077, "mean_absolute_difference_as_percent_of_the_mean_size": 7.6, "mean_absolute_difference_in_changes_between_members_as_percent_of_their_mean_size": 16.4}, "r²SCAN-D4 against ωB97M-V": {"on_each_member's_sign": {"agree": 9, "disagree": 0, "too_close_to_tell": 1}, "on_each_pair's_order": {"agree": 45, "disagree": 0}, "mean_difference": 0.11, "mean_absolute_difference_as_percent_of_the_mean_size": 10.1, "mean_absolute_difference_in_changes_between_members_as_percent_of_their_mean_size": 20.4}, "B2GP-PLYP-D3(BJ) against ωB97M-V": {"on_each_member's_sign": {"agree": 9, "disagree": 0, "too_close_to_tell": 1}, "on_each_pair's_order": {"agree": 45, "disagree": 0}, "mean_difference": 0.038, "mean_absolute_difference_as_percent_of_the_mean_size": 4.0, "mean_absolute_difference_in_changes_between_members_as_percent_of_their_mean_size": 8.3}, "CCSD(T) against ωB97M-V": {"on_each_member's_sign": {"agree": 9, "disagree": 0, "too_close_to_tell": 1}, "on_each_pair's_order": {"agree": 45, "disagree": 0}, "mean_difference": 0.003, "mean_absolute_difference_as_percent_of_the_mean_size": 2.9, "mean_absolute_difference_in_changes_between_members_as_percent_of_their_mean_size": 7.9}}}]}